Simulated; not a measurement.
{"material": "amorphous Ge₁₅Se₄₅Te₄₀", "nominal_atomic_percent": {"Ge": 15.0, "Se": 45.0, "Te": 40.0}, "how_its_cells_were_made": "A learned potential (a NEP) cooled 6 melts of about 100 atoms (starting temperature 1200 K) at 0.7 K/ps, under 0.3 GPa, and another, PET-MAD, annealed them. VASP, in r²SCAN+rVV10 without spin, then relaxed each glass's atoms and volume at 0 K. The melts were cooled under a load, which was chosen to bring six trial glasses near their measured densities. So fast a quench leaves more disorder than a real glass has, and the composition may really crystallise or unmix.", "cell": "Number 2 of 6. One cell's values scatter about the glass's.", "atoms_in_the_cell": {"Ge": 15, "Se": 45, "Te": 40}, "structure": {"method": "A learned potential's quench, last relaxed in r²SCAN+rVV10 by our DFT code.", "cubic_cell_side_angstrom": 14.896, "positions_angstrom": {"Ge": [[12.57, 13.02, 2.14], [13.83, 4.03, 1.84], [3.76, 7.59, 13.68], [6.71, 0.02, 13.75], [8.2, 3.72, 9.31], [14.05, 9.49, 11.09], [11.88, 10.18, 1.1], [2.69, 4.58, 11.91], [0.7, 5.64, 13.85], [5.42, 2.25, 11.4], [8.35, 1.47, 7.09], [13.61, 12.46, 8.98], [4.17, 12.34, 7.43], [13.84, 9.09, 7.72], [13.68, 0.73, 3.33]], "Se": [[13.45, 5.06, 14.61], [9.35, 1.82, 5.01], [9.77, 1.95, 8.94], [0.57, 5.56, 11.47], [13.43, 8.49, 1.63], [7.16, 3.88, 11.45], [10.18, 9.03, 6.58], [5.06, 10.52, 8.65], [14.26, 14.71, 8.41], [12.49, 0.11, 6.79], [1.45, 9.06, 10.31], [5.4, 7.44, 0.49], [4.36, 9.77, 12.93], [1.67, 3.53, 6.48], [5.79, 10.45, 2.57], [4.37, 6.24, 11.84], [13.49, 8.68, 13.12], [8.41, 5.81, 1.41], [5.89, 0.26, 10.21], [14.82, 11.23, 7.37], [4.41, 2.39, 2.44], [11.08, 11.4, 2.99], [2.88, 12.03, 5.42], [13.35, 1.82, 5.44], [7.87, 14.85, 0.92], [0.68, 3.36, 8.63], [12.36, 8.9, 9.51], [2.74, 13.53, 8.92], [7.89, 14.05, 7.52], [0.14, 1.97, 1.78], [10.01, 9.18, 0.06], [12.97, 12.01, 0.01], [3.36, 2.91, 10.39], [9.07, 11.24, 14.37], [9.99, 11.54, 12.22], [11.63, 3.75, 2.73], [1.63, 7.66, 14.7], [11.6, 0.28, 2.25], [2.32, 3.89, 14.16], [5.65, 12.76, 13.87], [14.1, 11.95, 11.26], [6.38, 7.31, 6.9], [5.09, 1.77, 13.72], [9.45, 5.75, 9.08], [14.54, 13.41, 3.43]], "Te": [[13.04, 5.68, 6.77], [1.56, 13.29, 14.54], [8.19, 8.72, 10.03], [10.8, 6.67, 12.64], [1.53, 0.2, 12.41], [0.43, 9.99, 2.46], [8.27, 0.1, 11.66], [6.94, 2.39, 3.97], [11.73, 6.15, 3.64], [7.88, 9.38, 3.66], [6.25, 4.98, 0.36], [8.19, 2.44, 1.47], [8.12, 7.35, 12.42], [6.42, 3.19, 7.5], [13.02, 3.5, 8.48], [4.02, 13.48, 0.85], [7.67, 6.61, 3.77], [10.1, 5.67, 6.57], [10.98, 12.5, 8.97], [3.34, 1.5, 6.27], [10.7, 2.79, 14.23], [2.46, 4.21, 3.21], [3.74, 10.01, 4.06], [12.38, 0.46, 11.22], [0.73, 8.63, 4.87], [5.9, 13.68, 5.98], [4.0, 6.52, 6.41], [4.02, 13.07, 11.08], [0.58, 7.09, 7.89], [2.14, 10.81, 12.11], [3.17, 0.54, 3.72], [3.84, 6.53, 3.64], [10.93, 4.03, 11.73], [12.6, 8.81, 5.45], [7.83, 11.32, 10.86], [10.67, 0.1, 13.45], [0.03, 5.89, 3.3], [6.57, 9.84, 6.62], [14.27, 1.86, 12.63], [10.47, 11.59, 6.45]]}}, "density": {"method": "The volume that VASP's r²SCAN+rVV10 gave after the learned potential's quench.", "known_error": "It was about 4% under the measured density in 32 chalcogenide glasses and films.", "g_per_cm3": 4.9}, "thermal_conductivity": {"method": "Calculated by the harmonic theory of Allen and Feldman, in r²SCAN+rVV10 without spin, by our plane-wave PAW DFT code. That relaxed the cell's atoms again at its volume, to 0.003 eV/Å, and found its force constants by perturbation theory, at 300 eV and Γ. They were interpolated to 4×4×4 wavevectors. The long-ranged forces of the Born charges are left out in this cell, where the filled and empty levels at that k-point, which may be a defect's, lie within 0.5 eV, and the levels there are smeared by 0.05 eV. A mode's diffusivity sums its couplings to the others by the heat flux, and we gave that sum's delta function a Gaussian's standard deviation of 0.31 meV, which is four spacings of the lower half of the modes. The modes have Bose–Einstein statistics, and the structure is frozen at every temperature. Anharmonicity, the long free paths of sound waves, any electrons' heat and a film's interfaces are left out.", "known_error": "It usually reads low, and it failed its check on changes. For about 35 chalcogenide glasses and films at room temperature, it gave a median of about 0.75 of the measured value, and 0.6 to 1.15 for eight in ten. Most bulk selenides read about 0.7, as did Ge₂Sb₂Te₅, the best-measured film, while one laboratory's films and two Te-rich glasses mostly read high. It followed the changes among bulk Ge–Ga–Se glasses, but among like tellurides it did worse than assuming none. Other temperatures are unchecked, and many such glasses soften or crystallise below 600 K.", "cautions": ["Some of these results are doubtful; see the notes after them."], "at_300_k_w_per_m_k": 0.123, "along_x_y_and_z_at_300_k_w_per_m_k": [0.118, 0.128, 0.124], "by_temperature_w_per_m_k": {"100 K": 0.117, "150 K": 0.121, "200 K": 0.122, "250 K": 0.123, "300 K": 0.123, "400 K": 0.124, "500 K": 0.124, "600 K": 0.124}, "notes_on_the_results": {"cautions": ["In this cell, some interpolated modes away from Γ are imaginary, and are left out."]}}, "run_times": ["r²SCAN+rVV10 relaxation, perturbation theory and Allen–Feldman sums in our DFT code (100 atoms): 3,049 s on 16 vCPUs (AMD EPYC)."]}